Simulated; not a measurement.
{"formula": "Ba2La2Cu2Ti2O11", "space_group": "P4/mmm", "property": "refractive index and optical absorption", "method": {"name": "r²SCAN by independent particles, moved to HSE06's gap, without excitons, local fields, phonons or spin–orbit coupling", "program": "dft", "known_error": "We have no test on magnets, and in our tests on 54 other crystals with direct gaps over 1.2 eV, it missed the refractive index measured below the gap by 3% on average."}, "notes": ["The onsets share the error of HSE06's gap. In our tests on nine magnetic oxides of copper, HSE06's gap was always wider than the measured one, by 1.4 eV on average.", "The remaining notes are on the crystal's structure and ground state.", "r²SCAN can choose the wrong magnetic order, or give one to a crystal that really has none."], "caution": "Some of these results are doubtful; see the notes after them.", "structure": {"cell": {"a": 3.926, "c": 15.903}, "sites": [["Ba", "2g", 0, 0, 0.2657], ["La", "1a", 0, 0, 0], ["La", "1b", 0, 0, 0.5], ["Cu", "2h", 0.5, 0.5, 0.3898], ["Ti", "2h", 0.5, 0.5, 0.1274], ["O", "1c", 0.5, 0.5, 0], ["O", "2h", 0.5, 0.5, 0.2429], ["O", "4i", 0, 0.5, 0.1152], ["O", "4i", 0, 0.5, 0.4004]], "relaxed_in": "r²SCAN", "starting_structure": "a calculated one from the Materials Project"}, "values": {"refractive_index_at_long_wavelengths": 2.25, "electronic_permittivity": 5.07, "refractive_index_at_589_nm": 2.37, "refractive_index_at_589_nm_by_polarisation": {"across c": 2.47, "along c": 2.17}, "birefringence_at_long_wavelengths": 0.202, "birefringence_at_589_nm": 0.307, "abbe_number": 11, "onset_of_direct_absorption_at_1_per_μm_eV": 3.28, "onset_above_band_gap_eV": 0.62, "onset_of_direct_absorption_at_10_per_μm_eV": 3.35, "direct_absorption_at_589_nm_per_μm": 0, "efficiency_of_an_ideal_solar_cell_0.5_μm_thick_by_direct_absorption_percent": 1.8}, "ground_state": {"method": "r²SCAN", "program": "dft", "energy_above_hull_meV_per_atom": 0, "magnetic_order": "antiferromagnetic"}, "notes_on_the_results": {"notes": ["Every transition is moved up by 2.12 eV, which makes the least direct gap 3.28 eV, as in HSE06. The band gap in HSE06 is 2.66 eV, and without phonons nothing is absorbed between the two.", "The transition across r²SCAN's least direct gap is forbidden or nearly so: its Kane energy 2|p|²/m is under 0.01 eV. The first transition at that point whose mean Kane energy is 1 eV or more lies 1.39 eV higher. But absorption is strong just above that gap, so the transition across the least direct gap doesn't describe the edge.", "Up to 10 eV, the mean ε₂, smoothed, has peaks of 8.1 at 3.5 eV, 1.0 at 4.8 eV and 5.3 at 6.9 eV.", "Sunlight (AM1.5G) offers 4.4 mA/cm² above the band gap of 2.66 eV, of which a film 500 nm thick on a mirror, with no reflection at its front, absorbs 0.9 by direct transitions. With only the radiative loss of a perfect absorber with that gap, a film's efficiency would be 1.8%. With so indirect a gap a real film also absorbs with a phonon's help, as silicon does, and could be far more efficient. That is as uncertain as the absorption near the edge.", "The shift exceeds the gap that it corrects, so the strength of the absorption near the edge is uncertain. Where that absorption is strong, the index is uncertain too, even at long wavelengths. In a magnet one shift for all transitions is crude, and those within an ion's own shell, which colour many such crystals, are missing. r²SCAN misplaces the f levels of La, so the transitions from or to them are unreliable.", "The remaining notes are on the crystal's structure and ground state.", "Without a U, the gap in r²SCAN of a compound with moments on an open d shell can be several times too narrow."]}, "run_times": {"this_property": ["HSE06 single point with band energies (38 atoms, 16 k-points, bands at 3 k-points, spin-polarised): 63 s on 32 vCPUs (AMD EPYC).", "r²SCAN single point with independent-particle optics, 2 runs (38 atoms, 100 k-points, spin-polarised): 76 s (1 k-point for the optics, 136 empty bands) and 38 min (196 empty bands) on 16 vCPUs (AMD EPYC).", "Together these used 11 vCPU-hours."]}}